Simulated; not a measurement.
{"property": "migration barrier of a dopant or an impurity", "host": "BN", "host_structure": "zinc-blende", "guest": "Sn", "defect": "interstitial Sn", "charge": 2, "unpaired_electrons": 0, "choice_of_charge": "A rough first look in r²SCAN tried the charges +4, +2 and 0. This one was taken as the lowest of those over part of the gap. It needn't be the stable one at a given Fermi level.", "definition": "The highest point of the lowest path that was found on which the guest can travel without end in at least one direction, counted from the defect's lowest form (a form is a relaxed local minimum), at a fixed charge and spin. As for diffusion in equilibrium, the path needn't pass through that form, though a guest that starts there has to get out of it first. The guest may take a host atom's site while that atom stays beside it (within 3.3 Å for the lowest form, unless the path has a lower one, and about 4.7 Å on the way, or 0.3 Å more in the larger cell). It leaves out the energy to form the defect, and any trapping at others.", "method": "Plane-wave PAW DFT in our DFT code, on the host's r²SCAN lattice, with the supercell fixed and all atoms free. Forms were relaxed from many starts and joined by climbing-image elastic bands, in r²SCAN at 420 eV, in 128 sites with one mean-value k-point. The search then went on from its low forms and hops in 432 sites with the Γ point. In all it took 192 relaxations and 169 bands in r²SCAN. r²SCAN's barrier is from single points on the deciding structures, at 520 eV with one mean-value k-point. HSE06's adds to each of those the change from r²SCAN to HSE06 in the 128-site cell, where both relaxed the forms and the bands. HSE06 had no search of its own. The barrier has no spin polarisation. Single points at 420 eV, with the searches' k-points, then tested the lowest form and the highest saddle against r²SCAN's triplet and, if that lay under 2.5 eV above, against a start with opposite spins. Warnings about magnetism can come from those. A charged cell has a uniform background, and no correction, which would nearly cancel in a barrier. There is no zero-point, thermal, spin–orbit or added dispersion term.", "known_errors": "Against measured barriers of interstitials, r²SCAN missed 13 in covalent semiconductors, mostly silicon, by 0.11 eV on average (at worst 0.75 too low); 5 of H, Li and He in TiO₂, SnO₂ and In₂O₃ by 0.42 eV on average (at worst 1.15 too low); and 10 loosely measured ones, most in nitrides, by 0.43 eV on average (at worst 1.15 too low). HSE06 did about as well. None was of a halogen or in HfO₂, ZrO₂ or Al₂O₃, and a measured barrier can include trapping or be along a harder direction. The search can miss a lower form or path. A second one, with other random starts and twice the effort, moved 3 of 97 barriers by over 0.1 eV. VASP, on the same structures, came within 0.02 eV of 18 r²SCAN barriers of closed-shell defects in hosts with a gap, on average, and 0.11 at worst.", "migration_barrier_eV": {"r2SCAN": 6.98, "HSE06": 7.03}, "r2SCAN_barrier_is_for_travel": "in all three dimensions", "directions": {"about": "These are r²SCAN's as relaxed, and those by extent count from form A. Directions and planes are in the conventional cell, and stand for their equivalents, which together may span more dimensions than one path does. All but the lowest had a lighter search, and so are upper bounds.", "r2SCAN_barriers_by_extent_of_travel_eV": {"in all three dimensions": 6.97}, "if_it_never_rests_on_a_host_site": {"r2SCAN_barrier_eV": 3.57, "from_a_form_whose_r2SCAN_energy_is_eV": 3.84, "which_is": "Sn 0.6 Å from a site of B, with a displaced B atom 2.4 Å from it. Nearest to the guest are 3 N at 1.90 to 1.91 Å, 1 B at 2.09 Å and 1 N at 2.27 Å."}}, "path": {"about": "Structures and energies here are r²SCAN's as relaxed, before the final single points, and energies count from form A. A letter stands for all of a form's copies by symmetry, and a hop may be taken either way. Up to five of the lowest forms are listed, with those on the path. Other atoms than those named may lie well off their sites.", "forms": {"A": {"r2SCAN_energy_eV": 0.0, "is": "Sn on a site of B, with a displaced B atom 2.8 Å from it. Nearest to the guest are 4 N at 1.90 to 1.92 Å."}, "B": {"r2SCAN_energy_eV": 0.93, "is": "Sn on a site of B, with a displaced B atom 2.2 Å from it. Nearest to the guest are 4 N at 1.92 to 1.93 Å and 1 B at 2.20 Å."}, "C": {"r2SCAN_energy_eV": 1.33, "is": "Sn on a site of B, with a displaced B atom 3.4 Å from it. Nearest to the guest are 4 N at 1.89 to 1.91 Å."}, "D": {"r2SCAN_energy_eV": 1.55, "is": "Sn on a site of B, with a displaced B atom 3.1 Å from it. Nearest to the guest are 4 N at 1.87 to 1.92 Å."}, "E": {"r2SCAN_energy_eV": 1.72, "is": "Sn on a site of B, with a displaced B atom 2.4 Å from it. Nearest to the guest are 4 N at 1.90 to 1.91 Å and 1 B at 2.36 Å."}, "F": {"r2SCAN_energy_eV": 2.2, "is": "Sn on a site of B, with a displaced B atom 2.1 Å from it. Nearest to the guest are 4 N at 1.87 to 2.00 Å and 1 B at 2.14 Å."}, "G": {"r2SCAN_energy_eV": 3.84, "is": "Sn 0.6 Å from a site of B, with a displaced B atom 2.4 Å from it. Nearest to the guest are 3 N at 1.90 to 1.91 Å, 1 B at 2.09 Å and 1 N at 2.27 Å."}, "H": {"r2SCAN_energy_eV": 6.83, "is": "Sn between the sites. Nearest to the guest are 5 N at 1.87 to 2.32 Å and 4 B at 1.91 to 2.30 Å."}}, "hops": [{"hop": 1, "between": ["C", "A"], "largest_moves": "B by 2.1 Å", "r2SCAN_energies_along_it_eV": [1.33, 1.41, 1.58, 1.43, 0.99, 1.01, 0.45, 0.0]}, {"hop": 2, "between": ["H", "C"], "largest_moves": "B by 3.4 Å and Sn by 1.5 Å", "r2SCAN_energies_along_it_eV": [6.83, 6.97, 6.7, 4.05, 1.61, 1.37, 1.42, 1.44, 1.33], "is_the_highest": true}, {"hop": 3, "between": ["H", "G"], "largest_moves": "B by 1.5 Å and Sn by 0.6 Å", "r2SCAN_energies_along_it_eV": [6.83, 6.9, 6.23, 5.08, 4.23, 3.84]}, {"hop": 4, "between": ["C", "G"], "largest_moves": "B by 1.8 Å and Sn by 0.7 Å", "r2SCAN_energies_along_it_eV": [1.33, 1.54, 2.05, 2.07, 2.48, 2.49, 4.16, 3.84]}], "a_sequence_of_hops_that_repeats": [1, 2, 3, 4, 1], "at_the_highest_saddle": "Nearest to the guest are 4 N at 1.86 to 2.22 Å and 3 B at 1.90 to 2.11 Å."}, "r2SCAN_as_relaxed_by_sites_in_the_supercell_eV": {"128": 7.08, "432": 6.97, "128, for the larger cell's form and saddle": 7.11}, "structures": {"about": "The cells are the host's r²SCAN ones. The atoms are those within 4.5 Å of the guest, in Å from it, as r²SCAN relaxed them. The saddle needn't lie beside the lowest form.", "space_group": "F-43m (216)", "conventional_cell_ang": [[3.61, 0.0, 0.0], [0.0, 3.61, 0.0], [0.0, 0.0, 3.61]], "supercell_ang": [[0.0, 10.829, 10.829], [10.829, 0.0, 10.829], [10.829, 10.829, 0.0]], "lowest_form": ["Sn 0.00 0.00 0.00", "N 1.02 1.12 -1.14", "N -1.15 1.12 1.02", "N -1.12 -1.06 -1.12", "N 1.00 -1.30 1.00", "B 1.79 0.74 1.79", "B -1.94 0.04 1.81", "B 1.81 0.04 -1.94", "B -0.08 -1.87 -1.93", "B -1.93 -1.87 -0.08", "B 1.83 -1.97 -0.09", "B -0.09 -1.97 1.83", "B -0.17 2.01 1.80", "B 1.80 2.01 -0.17", "B -0.05 1.89 -1.94", "B -1.94 1.89 -0.05", "B -1.92 -0.01 -1.92", "B 1.91 -0.70 1.91", "N -0.95 -0.89 2.64", "N 2.64 -0.89 -0.95", "N 0.73 1.14 2.66", "N 2.66 1.14 0.73", "N 0.82 2.80 0.82", "N -2.77 -0.89 0.84", "N 0.84 -0.89 -2.77", "N 0.85 -2.75 -0.98", "N -0.98 -2.75 0.85", "N -0.97 2.74 -0.97", "N -2.77 0.91 -0.96", "N -0.96 0.91 -2.77", "B -0.08 0.02 3.55", "B 3.55 0.02 -0.08", "B -0.07 -3.65 -0.07", "B -0.08 3.68 -0.08", "B -3.68 0.01 -0.06", "B -0.06 0.01 -3.68", "N -2.81 0.92 2.69", "N 2.69 0.92 -2.81", "N 0.84 -2.81 2.72", "N 2.72 -2.81 0.84", "N 2.69 2.83 -1.02", "N -1.02 2.83 2.69", "N 0.84 2.77 -2.82", "N -2.82 2.77 0.84", "N -0.97 -2.74 -2.81", "N -2.81 -2.74 -0.97", "N -2.80 -0.90 -2.80", "N 2.80 -1.18 2.80", "B 3.56 -1.81 -1.88", "B -1.88 -1.81 3.56", "B 1.74 3.68 1.74", "B 1.75 1.91 3.60", "B 3.60 1.91 1.75", "B 3.57 1.84 -1.89", "B -1.89 1.84 3.57", "B 1.76 -3.68 1.76", "B -3.68 -1.80 1.75", "B 1.75 -1.80 -3.68", "B -1.89 -3.64 1.75", "B 1.75 -3.64 -1.89", "B -3.70 1.83 1.75", "B 1.75 1.83 -3.70", "B 1.75 -1.94 3.65", "B 3.65 -1.94 1.75", "B -1.88 -3.63 -1.88"], "highest_saddle": ["Sn 0.00 0.00 0.00", "N 1.71 0.09 0.74", "N -0.85 -1.68 0.08", "B 0.13 1.72 -0.80", "N -0.86 0.26 -1.82", "B 0.87 -0.42 1.82", "B -1.81 -0.69 -0.83", "N -0.51 0.33 2.13", "N 1.13 -1.45 -1.49", "B -1.61 1.35 1.12", "B 2.27 -0.65 -0.52", "N -0.75 2.34 0.24", "N -2.47 0.33 0.22", "B 0.22 -2.48 -0.69", "B 0.20 -0.58 -2.55", "B 2.26 1.31 1.29", "N 1.17 2.25 -1.61", "N 1.26 -1.66 2.19", "B -1.60 -2.43 1.15", "N 1.20 2.17 2.08", "B -1.64 1.27 -2.56", "B 0.32 1.31 3.03", "N 2.97 0.33 -1.49", "B 0.27 3.12 1.18", "B -1.52 -0.60 2.98", "B 2.05 1.23 -2.44", "N -2.58 -1.55 -1.65", "B 2.14 -2.46 1.18", "N 3.09 -1.58 0.30", "N -2.43 -1.47 2.05", "N 1.16 -3.30 0.26", "N 1.15 0.34 -3.35", "B -3.36 -0.58 1.16", "B -1.63 3.16 -0.68", "N -2.49 2.17 -1.58", "B -3.39 1.27 -0.69", "N 3.01 2.16 0.28", "N -0.66 -3.34 -1.60", "N -0.66 -1.51 -3.39", "B 2.09 3.09 -0.63", "B -1.57 -2.43 -2.51", "N -2.45 2.14 2.06", "N 3.15 0.37 2.22", "B 2.26 -0.53 3.12", "B 0.27 -2.46 3.03", "N -0.64 -3.29 2.06", "B 2.08 -2.38 -2.44", "B 0.25 3.11 -2.51", "N -0.66 2.16 -3.39", "N 1.22 0.34 3.90", "B 3.90 1.24 -0.62", "N 1.17 3.97 0.26", "N -2.49 -3.33 0.25", "B 3.97 -0.59 1.22", "N -0.62 -1.49 3.88", "B -3.41 -2.43 -0.66", "N -2.52 0.34 -3.42", "B -3.42 -0.58 -2.52", "N -0.66 3.99 -1.57", "B 0.26 -4.20 1.17", "B 0.25 1.25 -4.27", "N -0.62 2.15 3.88"]}, "warnings_in_any_run_including_those_set_aside": {"cutoff_below_recommended": "The cutoff of 420 eV is below the recommended 500 eV.", "neb_end_point": "The last end point is at least 0.155 eV higher than another geometry on the same side of the energy maximum, so the barrier from this end point is underestimated.", "barrier_in_doubt": "The path is highest at an end point, so it has no barrier, to the accuracy of force_tolerance.", "lost_moment": "An atom or the cell lost its initial magnetic moment."}, "run_times": ["a first look at one charge, with several r²SCAN relaxations side by side, in our DFT code (129 atoms): 137 s on 16 vCPUs (AMD EPYC).", "a stretch of the search, which is many r²SCAN relaxations and elastic bands, in our DFT code, 8 runs (129 to 433 atoms): 714 to 8,400 s each on 16 vCPUs (AMD EPYC).", "r²SCAN single point, in our DFT code, 2 runs (129 atoms): 15 to 16 s each on 16 vCPUs (AMD EPYC).", "r²SCAN single point, at the higher cutoff and on the finer mesh, in our DFT code, 4 runs (433 atoms): 53 to 75 s each on 16 vCPUs (AMD EPYC).", "relaxations in r²SCAN and then in HSE06, in our DFT code (129 atoms): 67 s on 16 vCPUs (AMD EPYC).", "elastic bands in r²SCAN and then in HSE06, with their ends' relaxations, in our DFT code, 3 runs (129 atoms): 308 to 3,223 s each on 16 vCPUs (AMD EPYC).", "HSE06 single point, in our DFT code (129 atoms): 32 s on 16 vCPUs (AMD EPYC).", "r²SCAN single points that test a closed shell against spin-polarised states, in our DFT code (433 atoms): 208 s on 16 vCPUs (AMD EPYC).", "r²SCAN and HSE06 single points that test a closed shell against spin-polarised states, in our DFT code, 2 runs (129 atoms): 161 to 196 s each on 16 vCPUs (AMD EPYC)."]}